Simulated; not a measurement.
{"formula": "BiScSe3", "space_group": "P2_1/m", "property": "infrared spectrum", "method": {"name": "r²SCAN+rVV10, from the harmonic vibrations at Γ and the Born charges, with the response to a field in r²SCAN", "program": "dft", "known_error": "In our tests of r²SCAN on 200 measured infrared and Raman lines of 41 crystals, half of the frequencies were within 1.6% and nine in ten within 7%, soft ones worst, but no intensity was compared with a measurement."}, "notes": ["By symmetry, the optical modes are 10Ag + 5Bg, seen in Raman spectra alone; and 4Au + 8Bu, seen in infrared spectra alone.", "Only a few kinds of bond are examined in naming a mode's motion, so it may also stretch others.", "The lines are at their harmonic, transverse frequencies. Stability away from Γ wasn't calculated. Intensities are areas, averaged over directions and for a mole of the formula as it's written. A relative one has the largest as 100, and is null where symmetry forbids the line. Brackets give the direction of the field that is absorbed. Only the main shares of the kinetic energy are given.", "The values leave out spin–orbit coupling.", "The remaining notes are on the crystal's structure and ground state.", "Without spin–orbit coupling, the gap in r²SCAN+rVV10 of a compound of Pb, Bi or Po can be far wider than the real one, as it is in PbTe and Bi₂Te₃.", "With spin–orbit coupling a gap in r²SCAN+rVV10 is usually too narrow, so it needn't be nearer the real one than the gap without."], "caution": "Some of these results are doubtful; see the notes after them.", "values": {"infrared_active_lines": 12, "strongest_line_cm-1": 195, "its_intensity_km_per_mol": 637, "total_intensity_km_per_mol": 2450, "highest_polar_longitudinal_frequency_cm-1": 295, "lines": [{"frequency_cm-1": 36, "symmetry": "Ag", "relative_intensity": null, "raman_active": true, "kinetic_energy": "Bi 71%, Se 28%"}, {"frequency_cm-1": 43, "symmetry": "Au (∥ b)", "relative_intensity": 5, "raman_active": false, "kinetic_energy": "Se 46%, Bi 37%, Sc 17%"}, {"frequency_cm-1": 47, "symmetry": "Bg", "relative_intensity": null, "raman_active": true, "kinetic_energy": "Bi 82%, Se 18%"}, {"frequency_cm-1": 58, "symmetry": "Bu (⊥ b)", "relative_intensity": 11, "raman_active": false, "kinetic_energy": "Se 54%, Bi 33%"}, {"frequency_cm-1": 68, "symmetry": "Bu (⊥ b)", "relative_intensity": 38, "raman_active": false, "kinetic_energy": "Se 56%, Bi 39%", "motion": "stretches Bi–Se"}, {"frequency_cm-1": 84, "symmetry": "Ag", "relative_intensity": null, "raman_active": true, "kinetic_energy": "Se 63%, Bi 27%", "motion": "stretches Bi–Se"}, {"frequency_cm-1": 95, "symmetry": "Bg", "relative_intensity": null, "raman_active": true, "kinetic_energy": "Se 71%, Sc 27%"}, {"frequency_cm-1": 95, "symmetry": "Ag", "relative_intensity": null, "raman_active": true, "kinetic_energy": "Bi 55%, Se 39%"}, {"frequency_cm-1": 114, "symmetry": "Au (∥ b)", "relative_intensity": 52, "raman_active": false, "kinetic_energy": "Se 85%", "motion": "stretches Bi–Se"}, {"frequency_cm-1": 116, "symmetry": "Ag", "relative_intensity": null, "raman_active": true, "kinetic_energy": "Se 80%", "motion": "stretches Bi–Se"}, {"frequency_cm-1": 119, "symmetry": "Ag", "relative_intensity": null, "raman_active": true, "kinetic_energy": "Se 84%"}, {"frequency_cm-1": 121, "symmetry": "Bg", "relative_intensity": null, "raman_active": true, "kinetic_energy": "Se 88%", "motion": "stretches Bi–Se"}, {"frequency_cm-1": 122, "symmetry": "Bu (⊥ b)", "relative_intensity": 25, "raman_active": false, "kinetic_energy": "Se 88%", "motion": "stretches Bi–Se and Sc–Se"}, {"frequency_cm-1": 138, "symmetry": "Bu (⊥ b)", "relative_intensity": 10, "raman_active": false, "kinetic_energy": "Se 83%", "motion": "stretches Bi–Se"}, {"frequency_cm-1": 139, "symmetry": "Bg", "relative_intensity": null, "raman_active": true, "kinetic_energy": "Se 94%", "motion": "stretches Bi–Se"}, {"frequency_cm-1": 139, "symmetry": "Au (∥ b)", "relative_intensity": 6, "raman_active": false, "kinetic_energy": "Se 90%", "motion": "stretches Bi–Se"}, {"frequency_cm-1": 149, "symmetry": "Ag", "relative_intensity": null, "raman_active": true, "kinetic_energy": "Se 93%", "motion": "stretches Bi–Se"}, {"frequency_cm-1": 168, "symmetry": "Ag", "relative_intensity": null, "raman_active": true, "kinetic_energy": "Se 78%, Sc 21%", "motion": "stretches Sc–Se"}, {"frequency_cm-1": 175, "symmetry": "Bu (⊥ b)", "relative_intensity": 3, "raman_active": false, "kinetic_energy": "Se 98%"}, {"frequency_cm-1": 182, "symmetry": "Bu (⊥ b)", "relative_intensity": 8, "raman_active": false, "kinetic_energy": "Se 73%, Bi 25%", "motion": "stretches Bi–Se"}, {"frequency_cm-1": 184, "symmetry": "Ag", "relative_intensity": null, "raman_active": true, "kinetic_energy": "Se 72%, Bi 24%", "motion": "stretches Bi–Se"}, {"frequency_cm-1": 187, "symmetry": "Bg", "relative_intensity": null, "raman_active": true, "kinetic_energy": "Sc 70%, Se 30%", "motion": "stretches Sc–Se"}, {"frequency_cm-1": 189, "symmetry": "Au (∥ b)", "relative_intensity": 89, "raman_active": false, "kinetic_energy": "Sc 70%, Se 30%", "motion": "stretches Sc–Se"}, {"frequency_cm-1": 195, "symmetry": "Bu (⊥ b)", "relative_intensity": 100, "raman_active": false, "kinetic_energy": "Sc 66%, Se 33%", "motion": "stretches Sc–Se"}, {"frequency_cm-1": 209, "symmetry": "Ag", "relative_intensity": null, "raman_active": true, "kinetic_energy": "Se 54%, Sc 41%", "motion": "stretches Sc–Se"}, {"frequency_cm-1": 268, "symmetry": "Ag", "relative_intensity": null, "raman_active": true, "kinetic_energy": "Sc 90%", "motion": "stretches Sc–Se"}, {"frequency_cm-1": 276, "symmetry": "Bu (⊥ b)", "relative_intensity": 38, "raman_active": false, "kinetic_energy": "Sc 79%, Se 19%", "motion": "stretches Sc–Se"}]}, "structure": {"cell": {"a": 6.723, "b": 3.975, "c": 10.41, "beta": 100.09}, "sites": [["Bi", "2e", 0.1511, 0.25, 0.1483], ["Sc", "2e", 0.2656, 0.25, 0.5148], ["Se", "2e", 0.5364, 0.25, 0.3467], ["Se", "2e", 0.7367, 0.25, 1.0144], ["Se", "2e", 0.9466, 0.25, 0.6388]], "relaxed_in": "r²SCAN+rVV10", "starting_structure": "a calculated one from the Alexandria database"}, "ground_state": {"method": "r²SCAN+rVV10", "program": "dft", "energy_above_hull_meV_per_atom": 35, "magnetic_order": "none"}, "notes_on_the_results": {"notes": ["The second strongest line, at 189 cm⁻¹, is 89% as strong as the strongest, so a small error could make them change places.", "The Born charges, as means over directions and each element's atoms, are 4.65 for Bi, 3.99 for Sc and −2.88 for Se. A line's dipole needn't follow from the mean Born charges, since their principal values run from 2.17 to 6.62 for Bi, from 3.00 to 4.53 for Sc and from −4.16 to −0.91 for Se."]}, "run_times": {"this_property": ["r²SCAN+rVV10 finite-difference Γ-point phonons with their ground state (10 atoms, 80 k-points): 92 s on 16 vCPUs (AMD EPYC).", "r²SCAN DFPT permittivity and Born charges with their ground state (10 atoms, 80 k-points, further k-points of its own for the field's response): 34 s on 16 vCPUs (AMD EPYC).", "Together these used 34 vCPU-minutes."]}}